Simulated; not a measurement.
{"formula": "Ba4Co3NbO12", "space_group": "P1", "property": "altermagnetism and spin splitting", "method": {"name": "r²SCAN+U (U = 2.3 eV on Co)", "program": "dft", "known_error": "Its classing of a given order agreed with a second analysis for all 137 antiferromagnets in our tests, so it is as sure as the calculated order and structure."}, "notes": ["These values belong to the calculated collinear order, which may well not be the real one, and another order would have others.", "The remaining notes are on the crystal's structure and ground state.", "In our tests on oxides, the gap in r²SCAN with a U missed measured ones by 0.5 eV on average, and was about as often too wide as too narrow.", "r²SCAN+U can choose the wrong magnetic order, or give one to a crystal that really has none.", "With a U, an order of the d orbitals can distort a crystal far more than it really does."], "values": {"is_altermagnet": false, "largest_spin_moment_within_a_sphere_μB": 0.98}, "structure": {"cell": {"a": 5.66, "b": 5.664, "c": 9.822, "alpha": 73.47, "beta": 89.92, "gamma": 60.08}, "sites": [["Ba", "1a", 0, 0, 0], ["Ba", "1a", 0.1548, 0.6912, 0.4669], ["Ba", "1a", 0.5828, 0.8343, 0.7511], ["Ba", "1a", 0.7429, 0.517, 0.2251], ["Co", "1a", 0.2805, 0.4366, 0.847], ["Co", "1a", 0.3731, 0.2558, 0.1128], ["Co", "1a", 0.461, 0.0816, 0.377], ["Nb", "1a", 0.8696, 0.261, 0.6086], ["O", "1a", 0.0349, 0.4954, 0.9772], ["O", "1a", 0.0762, 0.8477, 0.734], ["O", "1a", 0.0808, 0.3484, 0.7368], ["O", "1a", 0.1596, 0.1786, 0.4912], ["O", "1a", 0.2703, 0.0256, 0.2412], ["O", "1a", 0.2714, 0.4618, 0.2393], ["O", "1a", 0.4698, 0.4933, 0.9791], ["O", "1a", 0.472, 0.0557, 0.9826], ["O", "1a", 0.5708, 0.3488, 0.7377], ["O", "1a", 0.6618, 0.1775, 0.4924], ["O", "1a", 0.6634, 0.673, 0.4939], ["O", "1a", 0.7105, 0.0233, 0.2427]], "relaxed_in": "r²SCAN+U (U = 2.3 eV on Co)", "starting_structure": "a guess, made by putting other elements into another crystal's structure, and relaxing or resizing it with learned potentials"}, "ground_state": {"method": "r²SCAN+U", "program": "dft", "energy_above_hull_meV_per_atom": 0, "magnetic_order": "antiferromagnetic"}, "notes_on_the_results": {"notes": ["In the calculated order, spins are opposed in all of the Co1–Co2 pairs at 2.47 Å. An element's sites are numbered as they come in the structure. The real crystal's pattern can be another.", "It isn't an altermagnet, since a translation takes one spin's atoms to the other's, which makes the two spins' bands the same at every k-point. None of the orders that were searched is one.", "The remaining notes are on the crystal's structure and ground state.", "The crystal's structure is within 0.1 Å of space group R3m.", "The crystal's relaxation began in space group R-3m with 20 atoms in the primitive cell, and didn't keep that symmetry."]}}